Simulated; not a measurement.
{"formula": "Hf2ZrIrAg2Al3", "space_group": "Amm2", "property": "Mössbauer parameters", "of": {"nucleus": "193Ir"}, "method": {"name": "r²SCAN", "program": "dft", "known_error": "These runs use's own PAW data, which differ from the ground state's."}, "notes": ["Spin–orbit coupling is left out, which can move the gradients at and beside Hf and Ir. In our tests it moved some heavy elements' by next to nothing, and Bi's in Bi₂Se₃ by over half."], "values": {"sites": {"Ir": {"isomer_shift_mm_per_s": 1.39, "quadrupole_splitting_mm_per_s": -2.22, "Vzz_1e21_V_per_m2": -14.4, "asymmetry": 0.04, "Vzz_axis": "along a"}}}, "structure": {"cell": {"a": 4.186, "b": 11.633, "c": 6.656}, "sites": [["Hf", "4d", 0, 0.2027, 0], ["Zr", "2a", 0, 0, 0.3892], ["Ir", "2a", 0, 0, 0.8026], ["Ag", "4e", 0.5, 0.1689, 0.2968], ["Al", "2b", 0.5, 0, 0.0371], ["Al", "4e", 0.5, 0.1182, 0.678]], "relaxed_in": "r²SCAN", "starting_structure": "a calculated one from the Open Quantum Materials Database"}, "ground_state": {"method": "r²SCAN", "program": "dft", "energy_above_hull_meV_per_atom": 71, "magnetic_order": "none"}, "notes_on_the_results": {"notes": ["The parameters are for atoms at rest. Velocities are for the γ ray of 73 keV. The splitting has the sign of eQVzz, for the ground level's tabulated quadrupole moment Q of +751 mb (Stone, IAEA, INDC(NDS)-0833, 2021).", "By Löwdin's projections in the DFT code, Ir's d orbitals hold 8.06 electrons, and dxy + dx²−y² − (dxz + dyz)/2 − dz² is −0.03, with z along the axis of Vzz. These counts move charge from anions to cations, so they compare only between sites with like neighbours, and to about 0.03 electron. A positive imbalance makes Vzz more positive, but uneven p orbitals, which aren't counted, often outweigh it.", "The isomer shift is against Ir metal, from the density at the nucleus by a straight line that is fitted to the measured shifts of 7 sites. So few sites make the known error itself unsure, and five of them are complex ions, which we calculated in salts of our own choice."]}, "run_times": {"this_property": ["r²SCAN single point with electric field gradients (9 atoms, 2,560 k-points): 3.8 min on 4 vCPUs (Intel Xeon).", "r²SCAN single point with electric field gradients on a coarser k-mesh as a check (9 atoms, 1,152 k-points): 2.2 min on 4 vCPUs (Intel Xeon).", "r²SCAN single point (9 atoms, 540 k-points): 57 s on 4 vCPUs (AMD EPYC).", "Together these used 28 vCPU-minutes."]}}